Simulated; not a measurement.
{"formula": "Rb2KScBr6", "space_group": "P2_1/c", "property": "electric field gradients and quadrupole couplings", "method": {"name": "r²SCAN+rVV10", "program": "dft", "known_error": "In our tests on 74 crystals, 83 quadrupole couplings of various elements lay typically 10% from the measured ones, and within 25% four times in five, though small ones can be far off."}, "notes": ["The gradients are for atoms at rest. Vzz is the tensor's principal value of largest size. A coupling is the size of eQVzz/h, for the isotope's tabulated quadrupole moment Q (Stone, IAEA, INDC(NDS)-0833, 2021). A site's number counts its element's sites in the structure's order.", "The remaining notes are on the crystal's structure and ground state.", "The gap of a halide in r²SCAN+rVV10 is typically 25 to 35% too narrow, by our tests."], "caution": "The crystal's structure or ground state is in some doubt; see the notes after the results.", "structure": {"cell": {"a": 7.596, "b": 8.206, "c": 13.537, "beta": 124.47}, "sites": [["Rb", "4e", 0.283, 0.0805, 0.753], ["K", "2a", 0, 0, 0], ["Sc", "2d", 0.5, 0, 0.5], ["Br", "4e", 0.1779, 0.0214, 0.2723], ["Br", "4e", 0.2539, 0.6692, 0.0444], ["Br", "4e", 0.3827, 0.2214, 0.0478]], "relaxed_in": "r²SCAN+rVV10", "starting_structure": "a calculated one from the Open Quantum Materials Database"}, "values": {"sites": {"Rb": {"Vzz_1e21_V_per_m2": -1.74, "asymmetry": 0.2, "isotope": "87Rb", "quadrupole_coupling_size_MHz": 5.63, "highest_NQR_line_MHz": 2.83}, "K": {"Vzz_1e21_V_per_m2": 0.47, "asymmetry": 0.39, "isotope": "39K", "quadrupole_coupling_size_MHz": 0.683, "highest_NQR_line_MHz": 0.35}, "Sc": {"Vzz_1e21_V_per_m2": 0.41, "asymmetry": 0.61, "isotope": "45Sc", "quadrupole_coupling_size_MHz": 2.2, "highest_NQR_line_MHz": 0.453}, "Br1": {"Vzz_1e21_V_per_m2": 12.0, "asymmetry": 0.2, "Vzz_axis": "towards a neighbouring Sc", "isotope": "79Br", "quadrupole_coupling_size_MHz": 89.4, "highest_NQR_line_MHz": 45.0}, "Br2": {"Vzz_1e21_V_per_m2": 11.7, "asymmetry": 0.16, "Vzz_axis": "towards a neighbouring Sc", "isotope": "79Br", "quadrupole_coupling_size_MHz": 87.4, "highest_NQR_line_MHz": 43.9}, "Br3": {"Vzz_1e21_V_per_m2": 12.7, "asymmetry": 0.28, "Vzz_axis": "towards a neighbouring Sc", "isotope": "79Br", "quadrupole_coupling_size_MHz": 94.8, "highest_NQR_line_MHz": 48.0}}}, "ground_state": {"method": "r²SCAN+rVV10", "program": "dft", "energy_above_hull_meV_per_atom": 12, "magnetic_order": "none"}, "notes_on_the_results": {"notes": ["By Löwdin's projections, Br1's p orbital along the axis of Vzz holds 1.79 electrons, and the two across it 1.91 each on average; Br2's p orbital along the axis of Vzz holds 1.79 electrons, and the two across it 1.91 each on average; Br3's p orbital along the axis of Vzz holds 1.79 electrons, and the two across it 1.91 each on average. These counts move charge from anions to cations, so they compare only between sites with like neighbours, and to about 0.03 electron. In our tests an imbalance of under 0.2 electron followed the gradient poorly.", "The remaining notes are on the crystal's structure and ground state.", "Learned potentials relaxed some other structures of this formula and put them higher, and DFT didn't calculate them, so one may still be lower."]}, "run_times": {"this_property": ["r²SCAN+rVV10 single point with electric field gradients (20 atoms, 60 k-points): 14 s on 16 vCPUs (AMD EPYC).", "r²SCAN+rVV10 single point (20 atoms, 60 k-points): 17 s on 16 vCPUs (AMD EPYC).", "Together these used 8.3 vCPU-minutes."]}}